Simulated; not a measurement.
{"formula": "ZrTiRu", "space_group": "Cmcm", "property": "Mössbauer parameters", "of": {"nucleus": "99Ru"}, "method": {"name": "r²SCAN", "program": "dft", "known_error": "In our tests its isomer shifts missed 11 measured ones by 0.06 mm/s on average, of a range of 1.9."}, "notes": ["The parameters are for atoms at rest. Velocities are for the γ ray of 89.4 keV. The coupling is eQVzz, for the excited level's tabulated quadrupole moment Q of +231 mb (Stone, IAEA, INDC(NDS)-0833, 2021).", "The isomer shift is against Ru metal, from the density at the nucleus by a straight line that is fitted to the measured shifts of 11 sites. Four of those are complex ions, which we calculated in salts of our own choice. We haven't compared this nucleus's calculated couplings with measured ones."], "structure": {"cell": {"a": 3.208, "b": 13.995, "c": 4.608}, "sites": [["Zr", "4c", 0, 0.0824, 0.25], ["Ti", "4c", 0, 0.7668, 0.25], ["Ru", "4c", 0, 0.4151, 0.25]], "relaxed_in": "r²SCAN", "starting_structure": "a calculated one from the Alexandria database"}, "values": {"sites": {"Ru": {"isomer_shift_mm_per_s": 0.05, "quadrupole_coupling_mm_per_s": -0.02, "Vzz_1e21_V_per_m2": -0.3, "asymmetry": 0.12, "Vzz_axis": "along a"}}}, "ground_state": {"method": "r²SCAN", "program": "dft", "energy_above_hull_meV_per_atom": 51, "magnetic_order": "none"}, "notes_on_the_results": {"notes": ["By Löwdin's projections, Ru's d orbitals hold 7.45 electrons, and dxy + dx²−y² − (dxz + dyz)/2 − dz² is 0.00, with z along the axis of Vzz. These counts move charge from anions to cations, so they compare only between sites with like neighbours, and to about 0.03 electron. A positive imbalance makes Vzz more positive, but uneven p orbitals, which aren't counted, often outweigh it."]}, "run_times": {"this_property": ["r²SCAN single point with electric field gradients (6 atoms, 4,200 k-points): 16 s on 16 vCPUs (AMD EPYC).", "r²SCAN single point with electric field gradients (6 atoms, 1,800 k-points): 42 s on 4 vCPUs (Intel Xeon).", "r²SCAN single point (6 atoms, 900 k-points): 28 s on 4 vCPUs (Intel Xeon).", "Together these used 8.9 vCPU-minutes."]}}